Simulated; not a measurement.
{"formula": "CaHf2TeO8", "space_group": "Cmmm", "property": "dielectric response", "method": {"name": "r²SCAN perturbation theory, at 0 K", "program": "dft", "known_error": "In our tests against measurements, in r²SCAN, electronic permittivities under 5, in transition metals' compounds, were typically 10% off (4 crystals), and static ones under 20 were 4% off (85, mostly measured at room temperature)."}, "notes": ["The indices and the reflectance, at normal incidence, hold well below the gap and above the vibrations, and the polarisability is by Clausius and Mossotti's relation. A single permittivity is a mean over directions, and the single index and the reflectance follow from the mean electronic permittivity. The principal indices are listed lowest first, and the birefringence is their spread.", "Tensors have x along a and y in the plane of a and b, and a Born tensor is that of the atom at its site's listed position, with a row for each direction of the field. An element's sites are numbered in the structure's order.", "The listed frequencies are harmonic, at Γ and transverse, with each degenerate set given once. Stability away from Γ wasn't calculated.", "The values leave out spin–orbit coupling.", "The remaining notes are on the crystal's structure and ground state.", "The gap in r²SCAN is typically 20 to 30% too narrow, by our tests."], "structure": {"cell": {"a": 6.727, "b": 6.869, "c": 6.562}, "sites": [["Ca", "2a", 0, 0, 0], ["Hf", "4l", 0, 0.5, 0.2445], ["Te", "2d", 0, 0, 0.5], ["O", "4i", 0, 0.3207, 0], ["O", "4j", 0, 0.2867, 0.5], ["O", "8o", 0.196, 0, 0.289]], "relaxed_in": "r²SCAN", "starting_structure": "a calculated one from the Alexandria database"}, "values": {"static_permittivity": 15.6, "electronic_permittivity": 3.96, "ionic_permittivity": 11.6, "refractive_index": 1.99, "principal_refractive_indices": [1.928, 1.995, 2.049], "birefringence": 0.121, "reflectance_below_the_gap": 0.11, "electronic_polarisability_Å3_per_formula_unit": 18.0, "static_permittivity_tensor": [[14.8, 0, 0], [0, 15.3, 0], [0, 0, 16.7]], "electronic_permittivity_tensor": [[3.98, 0, 0], [0, 3.72, 0], [0, 0, 4.2]], "born_charges_e": [{"site": "Ca", "mean": 2.59, "tensor": [[2.18, 0, 0], [0, 2.85, 0], [0, 0, 2.75]]}, {"site": "Hf", "mean": 5.17, "tensor": [[5.33, 0, 0], [0, 4.15, 0], [0, 0, 6.02]]}, {"site": "Te", "mean": 5.85, "tensor": [[6.21, 0, 0], [0, 6.17, 0], [0, 0, 5.17]]}, {"site": "O1", "mean": -2.43, "tensor": [[-1.19, 0, 0], [0, -2.59, 0], [0, 0, -3.5]]}, {"site": "O2", "mean": -2.37, "tensor": [[-1.35, 0, 0], [0, -3.37, 0], [0, 0, -2.41]]}, {"site": "O3", "mean": -2.29, "tensor": [[-3.5, 0, 0.63], [0, -1.35, 0], [0.7, 0, -2.03]]}], "infrared_active_frequencies_cm-1": [129, 130, 161, 252, 261, 267, 309, 323, 333, 383, 458, 477, 540, 573, 600, 639, 761], "permittivity_that_each_adds": [0.51, 1.27, 1.91, 0.09, 1.87, 0.5, 1.51, 0.76, 0.21, 0.81, 0.39, 0.36, 0.69, 0.01, 0.19, 0.54, 0.03], "other_optical_frequencies_cm-1": [83, 107, 149, 215, 238, 258, 291, 394, 397, 425, 460, 512, 574, 589, 737, 803], "highest_polar_longitudinal_frequency_cm-1": 813}, "ground_state": {"method": "r²SCAN", "program": "dft", "energy_above_hull_meV_per_atom": 59, "magnetic_order": "none"}, "notes_on_the_results": {"notes": ["Of the 11.6 that the ions add to the mean permittivity, 1.91 comes from the vibration at 161 cm⁻¹ (kinetic energy 44% O, 27% Hf and 24% Te), 1.87 from that at 261 cm⁻¹ (58% O and 35% Hf) and 1.51 from that at 309 cm⁻¹ (56% Ca and 40% O). The lowest vibration that adds 0.1 or more is at 129 cm⁻¹ (75% Ca and 19% O), and adds 0.51. The polar vibrations' mean frequency, weighted by what each adds and taken over inverse squares, is 215 cm⁻¹.", "The lowest optical vibration's kinetic energy is 99% Hf, and the highest one's 100% O.", "The structure's symmetry forbids piezoelectricity."]}, "run_times": {"this_property": ["r²SCAN DFPT Γ-point phonons, permittivity and Born charges with their ground state (12 atoms, 72 k-points, further k-points of its own for the field's response): 30 s on 16 vCPUs (Intel Xeon)."]}}